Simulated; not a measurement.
{"formula": "SiC", "space_group": "F-43m", "property": "point defect", "of": {"defect": "Li on Si's site"}, "method": {"name": "HSE06 supercell at one k-point, with the atoms relaxed from where r²SCAN left them after a search in PBEsol, and corrected for its size, with r²SCAN's changes of energy in a larger supercell of 144 atoms", "program": "VASP 6.6.1, with our DFT code for the band gap and the permittivities, and pydefect 0.10.1 for the correction", "known_error": "This sort of defect wasn't checked systematically, but donors' levels deeper than 0.1 eV were 0.3 eV from measured ones on average, and anion vacancies' 0.5 eV; those tests had no larger supercell and no relaxation in the hybrid. This method failed a later check on impurities of many sorts, though it would have passed without the cases in Ge. It missed 11 of 52 measured levels, and we allowed at most a fifth. With each missed one put at a band edge, it was off by 17% of the gap on average, and a guess of mid-gap by 24%. That leaves out 54 more, which it hadn't settled or hadn't been run for. Of the 33 in hosts other than Ge it missed 2, and was off by 9%, against that guess's 24%."}, "notes": ["Each charge's spin was chosen at a k-point that splits degenerate levels, and in PBEsol unless another came close there, so a higher one may be the true one. Only the nearest neighbours are listed, so longer bonds may be left out.", "The remaining notes are on the crystal's structure and ground state.", "The gap in r²SCAN is typically 20 to 30% too narrow, by our tests."], "caution": "Some of these results are doubtful; see the notes after them.", "structure": {"cell": {"a": 4.356}, "sites": [["Si", "4a", 0, 0, 0], ["C", "4c", 0.25, 0.25, 0.25]], "relaxed_in": "r²SCAN", "starting_structure": "a measured one from the Crystallography Open Database"}, "values": {"host_band_gap_eV": 2.23, "stable_charges": [1, 0, -1, -2, -3], "transition_levels": [{"charges": "+1/0", "above_valence_band_eV": 0.37, "below_conduction_band_eV": 1.86}, {"charges": "0/-1", "above_valence_band_eV": 1.26, "below_conduction_band_eV": 0.96}, {"charges": "-1/-2", "above_valence_band_eV": 1.74, "below_conduction_band_eV": 0.49}, {"charges": "-2/-3", "above_valence_band_eV": 2.2, "below_conduction_band_eV": 0.03}], "capture_of_a_carrier": {"charge_before": -1, "captures": "hole", "zero_phonon_line_eV": 1.26, "relaxation_energy_eV": 0.36, "mean_phonon_energy_meV": 74, "huang_rhys_factor": 4.8, "classical_barrier_to_nonradiative_capture_eV": 0.58, "emission_peak_if_radiative_eV": 0.91, "emission_width_at_300_K_eV": 0.4}}, "ground_state": {"method": "r²SCAN", "program": "our DFT code", "energy_above_hull_meV_per_atom": 0, "magnetic_order": "none"}, "notes_on_the_results": {"notes": ["Charges from +1 to −3 were calculated, in a supercell of 72 atoms whose images lie 9.7 Å apart. There, at one mean-value k-point, away from Γ, VASP relaxed 16 defect structures with PBEsol, and then, with r²SCAN, the best at each charge that the defect held. A relaxation stops, often at its first step in the second functional, once it is predicted to gain under 4 meV more in the first or 8 meV in the second, and that gain is counted. One that runs out of steps may have up to 50 meV left. The size correction (after Kumagai and Oba) uses a static permittivity of 9.8.", "VASP then relaxed the perfect cell and five of the defect's structures in HSE06, on the same lattice. The perfect cell's atoms hardly moved. The valence-band top is the perfect cell's highest level, moved by r²SCAN's step from its k-point to the true top, and the gap of 2.2 eV is HSE06's by our DFT code.", "With r²SCAN, VASP also relaxed the states that are stable or nearly so in a larger supercell, of 144 atoms whose images lie 12.7 Å apart, and corrected them likewise. That changed their energies by −0.02 eV at 0, −0.01 eV at −1, −0.03 eV at −2 and −0.12 eV at −3. HSE06 wasn't run in that cell, and its energies at those charges are given the same changes.", "As the Fermi level rises through the gap, the defect's charge goes from +1 to 0, then −1, then −2, then −3. (+1/0) lies 0.37 eV above the valence-band top and 1.86 eV below the conduction-band bottom. (0/−1) lies 1.26 eV above the valence-band top and 0.96 eV below the conduction-band bottom. (−1/−2) lies 1.74 eV above the valence-band top and 0.49 eV below the conduction-band bottom. (−2/−3) lies 2.20 eV above the valence-band top and 0.03 eV below the conduction-band bottom.", "Counting from the valence-band top, the study from r²SCAN's energies, in the same gap, has (0/−1) at 1.42 eV; (−1/−2) at 1.89 eV.", "At a charge of −3, it has 4 C at 2.04 Å, where Si had 4 C at 1.89 Å. At a charge of −2, with one unpaired electron and 57% of the atoms' spin on one C, it has 4 C at 2.00 to 2.21 Å, where Si had 4 C at 1.89 Å. At a charge of −1, with two unpaired electrons and 56% of the atoms' spin on two C, it has 4 C at 1.99 to 2.16 Å, where Si had 4 C at 1.89 Å. At a charge of 0, with three unpaired electrons and 65% of the atoms' spin on four C, it has 4 C at 2.09 Å, where Si had 4 C at 1.89 Å. At a charge of +1, with two unpaired electrons and 66% of the atoms' spin on four C, it has 4 C at 2.10 to 2.19 Å, where Si had 4 C at 1.89 Å.", "The defect's own relaxation in HSE06 gained 0.01 eV at +1, 0.01 eV at 0, 0.01 eV at −1, 0.01 eV at −2 and 0.01 eV at −3.", "At a charge of −1 the defect can capture a hole from the valence-band top, which frees 1.26 eV. The atoms then move, by 0.8 amu^½ Å in mass-weighted distance, and give 0.36 eV to phonons, so the emission peaks at 0.91 eV. Of that relaxation, 0.11 eV is the correction for the cell's size, mostly for the ions' polarisation beyond it. The motion and its forces are only those within the cell. By the forces that set off that motion, the phonons' mean energy is 74 meV, and so the Huang–Rhys factor is 4.8. That makes the band 0.38 eV wide at half its height in the cold, and 0.40 eV at 300 K. The two states' parabolas cross 0.58 eV up, which is the classical barrier to capture without light. Any error in HSE06's gap passes into these energies. Stiff modes rule the phonons' mean energy, so the Huang–Rhys factor is a lower bound. In our one test, HSE06 put the emission of C in GaN 0.6 eV too low.", "That near the conduction-band bottom, and at so high a charge, (−2/−3) may not lie in the gap at all, given the error of the correction for the cell's size.", "The functionals r²SCAN, HSE06 and DD-RSH-CAM agree that this defect can turn negative (an acceptor level), but not on whether it can also turn positive (a donor level): in r²SCAN it is stable at a charge of 0, −1 and −2; in HSE06 and DD-RSH-CAM at +1, 0, −1, −2 and −3. A level counts here however deep it is, and needn't dope the crystal. In r²SCAN a state at a disputed charge isn't counted, so that difference may not be real. Further charges may be stable in r²SCAN. Of the levels that can be compared, (0/−1) differs most: r²SCAN, HSE06 and DD-RSH-CAM put it 64%, 57% and 60% of the way up their gaps, and differ by 7% of the gap. These results aren't independent: each hybrid starts from r²SCAN's structures and spins and tries no other charge, and r²SCAN takes HSE06's band edges.", "Across a series of dopants on Si's site in this crystal, r²SCAN, HSE06 and DD-RSH-CAM mostly agree on the trend of the levels that all three give as values. Among 16 dopants, 63 pairs of those levels have the same charges and lie at least 5% of the gap apart in some functional, and all three put 58 of these pairs in the same order. That leaves out any level that one of them doesn't settle, on which they may agree less. On whether a dopant can turn positive, negative, both or neither anywhere in the gap, they agree for 14 of the 20 whose stable charges all three give."]}, "run_times": {"this_property": ["Our DFT code, r²SCAN single point (2 atoms, 432 k-points): 3 s on 4 vCPUs (AMD EPYC).", "Our DFT code, HSE06 single point with band energies (2 atoms, 432 k-points, bands at 1 k-point): 4 s on 16 vCPUs (AMD EPYC).", "Our DFT code, r²SCAN single point with band energies (2 atoms, 10×10×10 k-mesh, bands at 4 k-points): 3 s on 4 vCPUs (AMD EPYC).", "Our DFT code, r²SCAN DFPT Γ-point phonons, permittivity and Born charges with their ground state (2 atoms, 432 k-points, further k-points of its own for the field's response): 5 s on 4 vCPUs (AMD EPYC).", "pydefect, finite-size charge corrections, 25 runs: 2 s each on 4 vCPUs, summing to 50 s.", "Its runs, timed or not, include those on the perfect crystal, and the semilocal search for the defect's structures."]}}